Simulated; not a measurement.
{"series": "the reactions of one O vacancy (at O249, a vacancy of O) in a stack of Hf₀.₅Zr₀.₅O₂/SiO₂ on Si(001), by the reagent", "what_changes": "the reagent", "about": "These values are gathered from the members' own records, and the series may have further members that aren't given here. A pair of members is compared in the methods that have both. The methods disagree on it if two put it in opposite orders, each by more than any stated margin, and it's otherwise too close to tell if one is within that margin. Signs are counted likewise. A percentage is null where the mean size is within the margin. Agreement between methods doesn't show that they're right.", "quantities": [{"quantity": "the barrier from the start, in eV", "methods_and_checks": [{"for": ["H that leaves"], "about": "Plane-wave PAW DFT, with waves that fade out about a cutoff of 510 eV and end at 561, the one k-point (¼, ¼, ¼) and 0.01 eV of Gaussian smearing. A learned potential proposed each route, and r²SCAN and HSE06 each relaxed its ends and its elastic band, unless a member's note says otherwise. The other hybrids are single points on HSE06's path, and the other functionals on r²SCAN's. Each member has its own lowest route, so the partner atoms can differ, as well as what the series changes. A route has a start and an end. Each is this route's own local minimum, with the reactants or the products side by side, and their lowest form can lie well under it. Against 10 measured activation energies of H₂'s reaction with dangling bonds and of the H's loss, with zero-point terms, HSE06 was 0.35 eV off on average (16% of their size). That missed our marks, but beat predicting no change between like cases. The others' mean misses were: HISS 0.36 eV (17%), r²SCAN 0.39 eV (18%). At the Si and Ge of a channel, its barriers counted from H₂ in the gas were on average 0.33 eV too low (21%), and its energies to free an H atom 0.48 eV too high (18%). Some of the measured barriers count from H₂ dissolved in the oxide, which could move that first error by 0.1 eV (6%) either way. Those are all in Si, SiGe, SiC or SiO₂, and no other material's, passivant's or step's energy was checked."}, {"for": ["H₂"], "about": "Plane-wave PAW DFT, with waves that fade out about a cutoff of 510 eV and end at 561, the one k-point (¼, ¼, ¼) and 0.01 eV of Gaussian smearing. A learned potential proposed each route, and r²SCAN and HSE06 each relaxed its ends and its elastic band, unless a member's note says otherwise. The other hybrids are single points on HSE06's path, and the other functionals on r²SCAN's. Each member has its own lowest route, so the partner atoms can differ, as well as what the series changes. A route has a start and an end. Each is this route's own local minimum, with the reactants or the products side by side, and their lowest form can lie well under it. A site alone was relaxed once from the clean stack's structure, with no search for lower forms. Against 10 measured activation energies of H₂'s reaction with dangling bonds and of the H's loss, with zero-point terms, HSE06 was 0.35 eV off on average (16% of their size). That missed our marks, but beat predicting no change between like cases. The others' mean misses were: HISS 0.36 eV (17%), r²SCAN 0.39 eV (18%). At the Si and Ge of a channel, its barriers counted from H₂ in the gas were on average 0.33 eV too low (21%), and its energies to free an H atom 0.48 eV too high (18%). Some of the measured barriers count from H₂ dissolved in the oxide, which could move that first error by 0.1 eV (6%) either way. Those are all in Si, SiGe, SiC or SiO₂, and no other material's, passivant's or step's energy was checked."}], "members": [{"member": "H that leaves", "note": "The step is H in the O vacancy → the vacancy + H on a nearby anion, in a cell of charge +1. In r²SCAN another route's end, with the products placed otherwise, lies 0.59 eV under this one's, so the barrier from there is that much higher.", "HSE06": 1.8, "HISS": 2.02, "r²SCAN": 1.86}, {"member": "H₂", "note": "The step is the O vacancy + H₂ → 2 H on its cations. In HSE06 the program warned that an end may lie above its minimum, which would make the barrier from it too low.", "HSE06": 0.21, "HISS": 0.27, "r²SCAN": 0.13, "r²SCAN+rVV10": 0.13, "RPBE": 0.14}], "agreement": {"margin": 0.05, "all methods": {"on_each_member's_sign": {"agree": 2, "disagree": 0}, "on_each_pair's_order": {"agree": 1, "disagree": 0}}, "HISS against HSE06": {"on_each_member's_sign": {"agree": 2, "disagree": 0}, "on_each_pair's_order": {"agree": 1, "disagree": 0}, "mean_difference": 0.14, "mean_absolute_difference_as_percent_of_the_mean_size": 13.9, "mean_absolute_difference_in_changes_between_members_as_percent_of_their_mean_size": 10.1}, "r²SCAN against HSE06": {"on_each_member's_sign": {"agree": 2, "disagree": 0}, "on_each_pair's_order": {"agree": 1, "disagree": 0}, "mean_difference": -0.01, "mean_absolute_difference_as_percent_of_the_mean_size": 7.0, "mean_absolute_difference_in_changes_between_members_as_percent_of_their_mean_size": 8.8}}}, {"quantity": "the reverse barrier, in eV", "methods_and_checks": [{"for": ["H that leaves"], "about": "Plane-wave PAW DFT, with waves that fade out about a cutoff of 510 eV and end at 561, the one k-point (¼, ¼, ¼) and 0.01 eV of Gaussian smearing. A learned potential proposed each route, and r²SCAN and HSE06 each relaxed its ends and its elastic band, unless a member's note says otherwise. The other hybrids are single points on HSE06's path, and the other functionals on r²SCAN's. Each member has its own lowest route, so the partner atoms can differ, as well as what the series changes. A route has a start and an end. Each is this route's own local minimum, with the reactants or the products side by side, and their lowest form can lie well under it. Against 10 measured activation energies of H₂'s reaction with dangling bonds and of the H's loss, with zero-point terms, HSE06 was 0.35 eV off on average (16% of their size). That missed our marks, but beat predicting no change between like cases. The others' mean misses were: HISS 0.36 eV (17%), r²SCAN 0.39 eV (18%). At the Si and Ge of a channel, its barriers counted from H₂ in the gas were on average 0.33 eV too low (21%), and its energies to free an H atom 0.48 eV too high (18%). Some of the measured barriers count from H₂ dissolved in the oxide, which could move that first error by 0.1 eV (6%) either way. Those are all in Si, SiGe, SiC or SiO₂, and no other material's, passivant's or step's energy was checked."}, {"for": ["H₂"], "about": "Plane-wave PAW DFT, with waves that fade out about a cutoff of 510 eV and end at 561, the one k-point (¼, ¼, ¼) and 0.01 eV of Gaussian smearing. A learned potential proposed each route, and r²SCAN and HSE06 each relaxed its ends and its elastic band, unless a member's note says otherwise. The other hybrids are single points on HSE06's path, and the other functionals on r²SCAN's. Each member has its own lowest route, so the partner atoms can differ, as well as what the series changes. A route has a start and an end. Each is this route's own local minimum, with the reactants or the products side by side, and their lowest form can lie well under it. A site alone was relaxed once from the clean stack's structure, with no search for lower forms. Against 10 measured activation energies of H₂'s reaction with dangling bonds and of the H's loss, with zero-point terms, HSE06 was 0.35 eV off on average (16% of their size). That missed our marks, but beat predicting no change between like cases. The others' mean misses were: HISS 0.36 eV (17%), r²SCAN 0.39 eV (18%). At the Si and Ge of a channel, its barriers counted from H₂ in the gas were on average 0.33 eV too low (21%), and its energies to free an H atom 0.48 eV too high (18%). Some of the measured barriers count from H₂ dissolved in the oxide, which could move that first error by 0.1 eV (6%) either way. Those are all in Si, SiGe, SiC or SiO₂, and no other material's, passivant's or step's energy was checked."}], "members": [{"member": "H that leaves", "note": "The step is H in the O vacancy → the vacancy + H on a nearby anion, in a cell of charge +1. In r²SCAN another route's end, with the products placed otherwise, lies 0.59 eV under this one's, so the barrier from there is that much higher.", "HSE06": 0.52, "HISS": 0.57, "r²SCAN": 0.47}, {"member": "H₂", "note": "The step is the O vacancy + H₂ → 2 H on its cations. In HSE06 the program warned that an end may lie above its minimum, which would make the barrier from it too low.", "HSE06": 1.98, "HISS": 2.27, "r²SCAN": 1.82, "r²SCAN+rVV10": 1.79, "RPBE": 1.51}], "agreement": {"margin": 0.05, "all methods": {"on_each_member's_sign": {"agree": 2, "disagree": 0}, "on_each_pair's_order": {"agree": 1, "disagree": 0}}, "HISS against HSE06": {"on_each_member's_sign": {"agree": 2, "disagree": 0}, "on_each_pair's_order": {"agree": 1, "disagree": 0}, "mean_difference": 0.17, "mean_absolute_difference_as_percent_of_the_mean_size": 13.6, "mean_absolute_difference_in_changes_between_members_as_percent_of_their_mean_size": 16.4}, "r²SCAN against HSE06": {"on_each_member's_sign": {"agree": 2, "disagree": 0}, "on_each_pair's_order": {"agree": 1, "disagree": 0}, "mean_difference": -0.105, "mean_absolute_difference_as_percent_of_the_mean_size": 8.4, "mean_absolute_difference_in_changes_between_members_as_percent_of_their_mean_size": 7.5}}}, {"quantity": "the reaction energy, in eV", "methods_and_checks": [{"for": ["H that leaves"], "about": "Plane-wave PAW DFT, with waves that fade out about a cutoff of 510 eV and end at 561, the one k-point (¼, ¼, ¼) and 0.01 eV of Gaussian smearing. A learned potential proposed each route, and r²SCAN and HSE06 each relaxed its ends and its elastic band, unless a member's note says otherwise. The other hybrids are single points on HSE06's path, and the other functionals on r²SCAN's. Each member has its own lowest route, so the partner atoms can differ, as well as what the series changes. A route has a start and an end. Each is this route's own local minimum, with the reactants or the products side by side, and their lowest form can lie well under it. Against 10 measured activation energies of H₂'s reaction with dangling bonds and of the H's loss, with zero-point terms, HSE06 was 0.35 eV off on average (16% of their size). That missed our marks, but beat predicting no change between like cases. The others' mean misses were: HISS 0.36 eV (17%), r²SCAN 0.39 eV (18%). At the Si and Ge of a channel, its barriers counted from H₂ in the gas were on average 0.33 eV too low (21%), and its energies to free an H atom 0.48 eV too high (18%). Some of the measured barriers count from H₂ dissolved in the oxide, which could move that first error by 0.1 eV (6%) either way. Those are all in Si, SiGe, SiC or SiO₂, and no other material's, passivant's or step's energy was checked."}, {"for": ["H₂"], "about": "Plane-wave PAW DFT, with waves that fade out about a cutoff of 510 eV and end at 561, the one k-point (¼, ¼, ¼) and 0.01 eV of Gaussian smearing. A learned potential proposed each route, and r²SCAN and HSE06 each relaxed its ends and its elastic band, unless a member's note says otherwise. The other hybrids are single points on HSE06's path, and the other functionals on r²SCAN's. Each member has its own lowest route, so the partner atoms can differ, as well as what the series changes. A route has a start and an end. Each is this route's own local minimum, with the reactants or the products side by side, and their lowest form can lie well under it. A site alone was relaxed once from the clean stack's structure, with no search for lower forms. Against 10 measured activation energies of H₂'s reaction with dangling bonds and of the H's loss, with zero-point terms, HSE06 was 0.35 eV off on average (16% of their size). That missed our marks, but beat predicting no change between like cases. The others' mean misses were: HISS 0.36 eV (17%), r²SCAN 0.39 eV (18%). At the Si and Ge of a channel, its barriers counted from H₂ in the gas were on average 0.33 eV too low (21%), and its energies to free an H atom 0.48 eV too high (18%). Some of the measured barriers count from H₂ dissolved in the oxide, which could move that first error by 0.1 eV (6%) either way. Those are all in Si, SiGe, SiC or SiO₂, and no other material's, passivant's or step's energy was checked."}], "members": [{"member": "H that leaves", "note": "The step is H in the O vacancy → the vacancy + H on a nearby anion, in a cell of charge +1. In r²SCAN another route's end, with the products placed otherwise, lies 0.59 eV under this one's, so the barrier from there is that much higher.", "HSE06": 1.29, "HISS": 1.45, "r²SCAN": 1.4}, {"member": "H₂", "note": "The step is the O vacancy + H₂ → 2 H on its cations. In HSE06 the program warned that an end may lie above its minimum, which would make the barrier from it too low.", "HSE06": -1.77, "HISS": -2.0, "r²SCAN": -1.69, "r²SCAN+rVV10": -1.66, "RPBE": -1.36}], "agreement": {"margin": 0.05, "all methods": {"on_each_member's_sign": {"agree": 2, "disagree": 0}, "on_each_pair's_order": {"agree": 1, "disagree": 0}}, "HISS against HSE06": {"on_each_member's_sign": {"agree": 2, "disagree": 0}, "on_each_pair's_order": {"agree": 1, "disagree": 0}, "mean_difference": -0.035, "mean_absolute_difference_as_percent_of_the_mean_size": 12.7, "mean_absolute_difference_in_changes_between_members_as_percent_of_their_mean_size": 12.7}, "r²SCAN against HSE06": {"on_each_member's_sign": {"agree": 2, "disagree": 0}, "on_each_pair's_order": {"agree": 1, "disagree": 0}, "mean_difference": 0.095, "mean_absolute_difference_as_percent_of_the_mean_size": 6.2, "mean_absolute_difference_in_changes_between_members_as_percent_of_their_mean_size": 1.0}}}]}